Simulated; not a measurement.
{"material": "amorphous Hf₄₈Al₂₅La₁₆Ti₁₁ oxide", "nominal_atomic_percent": {"Al": 8.94, "Hf": 17.17, "La": 5.72, "O": 64.22, "Ti": 3.94}, "how_its_cells_were_made": "The learned potential PET-MAD-S 1.6 cooled 6 melts of about 99 atoms (starting temperature 4100 to 4500 K) at 90 to 99 K/ps, with its pressure corrected to DFT's, to 45% of their starting temperature, and then to 300 K in a few ps. VASP, in r²SCAN+rVV10 without spin, then relaxed each glass's atoms and volume at 0 K. Springs kept the hot anions from pairing. So fast a quench leaves more disorder than a real glass has, and the composition may really crystallise or unmix.", "cell": "Number 3 of 6. One cell's values scatter about the glass's.", "atoms_in_the_cell": {"Al": 10, "Hf": 17, "La": 6, "O": 66, "Ti": 4}, "structure": {"method": "A learned potential's quench, last relaxed in r²SCAN+rVV10 by our DFT code.", "cubic_cell_side_angstrom": 10.861, "positions_angstrom": {"Al": [[6.22, 1.93, 6.7], [7.52, 8.62, 6.87], [4.04, 8.25, 6.34], [0.54, 0.51, 8.84], [1.1, 4.82, 10.54], [3.24, 0.35, 10.11], [2.51, 10.44, 6.91], [3.26, 6.28, 8.89], [3.53, 0.24, 2.46], [5.01, 3.8, 9.19]], "Hf": [[5.28, 9.2, 9.06], [8.57, 0.82, 8.4], [0.6, 8.08, 7.18], [8.49, 3.0, 4.93], [3.11, 3.0, 1.42], [1.1, 1.59, 4.38], [4.99, 2.37, 4.13], [6.01, 10.13, 4.26], [9.48, 6.15, 5.19], [3.13, 2.6, 7.27], [8.95, 8.53, 9.36], [6.45, 6.54, 10.42], [9.76, 6.9, 1.85], [1.53, 8.62, 3.75], [6.65, 4.66, 2.49], [8.26, 1.68, 2.02], [7.84, 9.45, 1.59]], "La": [[2.39, 5.2, 5.03], [4.52, 7.39, 2.6], [8.68, 4.2, 10.29], [1.49, 8.41, 10.69], [6.08, 5.68, 6.12], [9.47, 10.02, 4.71]], "O": [[4.71, 2.92, 10.67], [9.66, 2.2, 0.36], [5.55, 5.69, 3.84], [7.2, 0.41, 0.7], [5.15, 0.61, 2.99], [10.8, 7.96, 5.07], [7.39, 9.8, 5.62], [3.02, 1.74, 3.39], [2.29, 1.12, 6.01], [10.8, 7.82, 9.11], [5.51, 5.8, 1.15], [8.07, 4.97, 4.2], [3.63, 4.56, 8.46], [3.35, 0.99, 0.91], [2.63, 7.0, 3.78], [9.2, 4.29, 6.4], [5.11, 2.51, 7.93], [8.02, 5.77, 1.21], [9.82, 10.52, 9.48], [0.65, 7.95, 2.01], [0.63, 3.61, 4.47], [9.34, 8.76, 7.25], [6.74, 8.6, 10.64], [2.23, 6.14, 10.37], [2.07, 4.43, 2.46], [10.5, 5.77, 3.44], [4.81, 3.54, 2.48], [10.79, 4.66, 9.16], [7.03, 2.56, 3.48], [9.96, 1.5, 4.91], [5.38, 0.88, 5.56], [6.41, 4.8, 9.31], [9.4, 3.15, 2.9], [3.48, 9.45, 10.14], [3.95, 6.47, 6.34], [0.87, 2.08, 2.22], [0.95, 10.08, 7.68], [2.3, 7.48, 8.06], [6.19, 8.95, 2.52], [8.22, 6.66, 9.37], [7.41, 2.08, 9.37], [8.77, 8.17, 3.03], [5.91, 8.04, 7.37], [4.05, 9.74, 7.44], [10.36, 1.84, 8.21], [4.73, 7.15, 9.51], [0.84, 10.54, 3.95], [2.56, 1.04, 8.55], [9.32, 8.4, 0.5], [7.12, 3.06, 0.97], [7.38, 9.88, 8.41], [4.83, 8.65, 4.8], [1.89, 3.31, 10.76], [9.76, 0.05, 1.76], [1.25, 0.22, 10.5], [2.31, 8.94, 5.82], [6.46, 3.35, 5.69], [7.79, 10.85, 3.22], [2.99, 9.47, 2.54], [10.69, 5.12, 0.91], [7.93, 1.52, 6.64], [0.2, 5.97, 6.62], [1.53, 3.69, 7.0], [5.12, 0.38, 9.75], [3.8, 3.36, 5.52], [7.94, 7.11, 5.93]], "Ti": [[0.24, 4.1, 2.69], [6.15, 1.63, 10.64], [0.07, 1.08, 0.89], [10.78, 4.27, 7.43]]}}, "density": {"method": "The volume that VASP's r²SCAN+rVV10 gave after the learned potential's quench.", "known_error": "It was 4% from the measured density (root mean square) in 45 oxide glasses and dense films.", "g_per_cm3": 6.98}, "thermal_conductivity": {"method": "Calculated by the harmonic theory of Allen and Feldman, in r²SCAN+rVV10 without spin, by our plane-wave PAW DFT code. That relaxed the cell's atoms again at its volume, to 0.003 eV/Å, and found its force constants by perturbation theory, at 500 eV and Γ. They were interpolated to 4×4×4 wavevectors, with the long-ranged forces of the Born charges. A mode's diffusivity sums its couplings to the others by the heat flux, and we gave that sum's delta function a Gaussian's standard deviation of 1.1 meV, which is four spacings of the lower half of the modes. The modes have Bose–Einstein statistics, and the structure is frozen at every temperature. Anharmonicity, the long free paths of sound waves, any electrons' heat and a film's interfaces are left out.", "known_error": "It usually reads low, and it failed its check on films. For about 55 bulk oxide glasses at room temperature, it gave a median 0.8 of the measured value, and 0.65 to 1.1 for eight in ten. About a quarter of those were measured as diffusivities, which we multiplied by our own heat capacities. For 19 oxide and nitride films the median was 0.8 too, but that range was 0.5 to 1.6, and it predicted the changes between one laboratory's films no better than assuming none. In–Zn and In–Ga–Zn oxides read 0.45 to 0.75, and no oxide of Hf or Zr could be checked. Other temperatures are nearly unchecked, and the cold values can be much lower still, as Si₃N₄'s was at 100 K.", "cautions": ["Some of these results are doubtful; see the notes after them."], "at_300_k_w_per_m_k": 0.841, "along_x_y_and_z_at_300_k_w_per_m_k": [0.88, 0.838, 0.805], "by_temperature_w_per_m_k": {"100 K": 0.395, "150 K": 0.559, "200 K": 0.684, "250 K": 0.775, "300 K": 0.841, "400 K": 0.925, "500 K": 0.972, "600 K": 1.0}, "notes_on_the_results": {"cautions": ["In this cell, some interpolated modes away from Γ are imaginary, and are left out."]}}, "dielectric_response": {"method": "Perturbation theory in r²SCAN+rVV10 by our DFT code, on a shifted 2×2×2 mesh, with the ions' part from the harmonic modes at Γ. One soft mode can dominate that part in a cell.", "known_error": "These weren't themselves checked against measurements. In 356 oxide cells both constants were a median 2% above those of a method in VASP, whose static constant erred by about 25% against measured oxides. That one was 1.6 to 1.8 times too high for five of nine films with much La or Zr, and only 0.4 to 0.6 of the four highest measured constants, those of Nb₂O₅, SrTa₂O₆, LaLuO₃ and a bismuth borate.", "electronic_dielectric_constant": 4.1, "static_dielectric_constant": 24.6, "mean_born_charges_e": {"Al": 2.98, "Hf": 4.91, "La": 4.25, "O": -2.38, "Ti": 4.61}}, "run_times": ["r²SCAN+rVV10 relaxation, perturbation theory with a field and Allen–Feldman sums in our DFT code (103 atoms): 773 s on 16 vCPUs (AMD EPYC)."]}